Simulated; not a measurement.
{"formula": "BaCoGa3", "space_group": "Pm-3m", "property": "magnetic moments under pressure", "method": {"name": "r²SCAN, from cells of slightly less and more volume with the shape and atoms relaxed, at 0 K", "program": "dft", "known_error": "In our tests of r²SCAN on three strongly magnetic metals, the net moment's fall with pressure was within 12% of the measured one in two of them, but three times too small in YFe₂, and in 29 crystals whose d ln m/d ln V was 1 or more, another meta-GGA found no magnetic order in half, and typically differed by a factor of two in the rest."}, "notes": ["The remaining notes are on the crystal's structure and ground state.", "r²SCAN puts the magnetic metals Cr, Fe and Co too low in energy beside many of their compounds, so one that has been made can seem unstable, most of all where that element is among its competing phases."], "caution": "The crystal's structure or ground state is in some doubt; see the notes after the results.", "structure": {"cell": {"a": 4.681}, "sites": [["Ba", "1a", 0, 0, 0], ["Co", "1b", 0.5, 0.5, 0.5], ["Ga", "3c", 0, 0.5, 0.5]], "relaxed_in": "r²SCAN", "starting_structure": "a calculated one from the Alexandria database"}, "values": {"log_moment_slope_with_log_volume": 6.91, "hydrostatic_bulk_modulus_GPa": 68.6}, "ground_state": {"method": "r²SCAN", "program": "dft", "energy_above_hull_meV_per_atom": 96, "magnetic_order": "antiferromagnetic"}, "notes_on_the_results": {"notes": ["With 2% less and more volume (steps of 0.02 in ln V), and the shape and atoms relaxed, in the same magnetic order, the pressure changes by +1.44 and −1.31 GPa, which is a bulk modulus of 68.6 GPa.", "The integral of the spin density's size, which is 0.19 μB per atom, changes by −14.51% when squeezed and by +13.14% when stretched, so d ln m/d ln V is 6.91.", "The remaining notes are on the crystal's structure and ground state.", "Only some starts reach its moments, and DFT often gives such a metal moments that the real one lacks, so this one's may not be real."]}, "run_times": {"this_property": ["r²SCAN relaxation in a fixed cell, 5 runs (10 atoms, 432 k-points, spin-polarised, 1 step): 13 to 24 s each on 16 vCPUs (AMD EPYC), summing to 83 s."]}}